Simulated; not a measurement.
{"series": "Ions by the loss of H from CHIX, in the gas", "what_changes": "the ligand X", "about": "These values are gathered from the members' own records, and the series may have further members that aren't given here. A pair of members is compared in the methods that have both. The methods disagree on it if two put it in opposite orders, each by more than any stated margin, and it's otherwise too close to tell if one is within that margin. Signs are counted likewise. A percentage is null where the mean size is within the margin. Agreement between methods doesn't show that they're right.", "quantities": [{"quantity": "the threshold at 0 K of dissociative attachment, with the electron on what is lost, in eV", "methods_and_checks": ["A threshold is the least energy that an electron has to bring for the parts at rest, with no barrier or resonance calculated, and a negative one means that the step gives out energy. Single points in PySCF, in a triple-zeta basis with diffuse functions (quadruple zeta for CCSD(T)), on ωB97X-D3(BJ) structures, with a shared spin–orbit shift and, unless the value is vertical, zero-point energy. A member may never have been made. Each ion has the lowest form that any start reached. Other isomers weren't searched for, and may lie lower. Thresholds of attachment aren't checked against measurements."], "members": [{"member": "e⁻ + CHFI → CFI + H⁻ (X = F)", "ωB97M-V": 2.56, "PBE0-D3(BJ)": 2.89, "r²SCAN-D4": 2.77, "B2GP-PLYP-D3(BJ)": 2.88, "CCSD(T)": 2.58}, {"member": "e⁻ + CHClI → CClI + H⁻ (X = Cl)", "ωB97M-V": 3.03, "PBE0-D3(BJ)": 3.29, "r²SCAN-D4": 3.16, "B2GP-PLYP-D3(BJ)": 3.28, "CCSD(T)": 2.99}, {"member": "e⁻ + CHBrI → CBrI + H⁻ (X = Br)", "ωB97M-V": 3.07, "PBE0-D3(BJ)": 3.31, "r²SCAN-D4": 3.17, "B2GP-PLYP-D3(BJ)": 3.3, "CCSD(T)": 3.02}], "agreement": {"margin": 0.05, "all methods": {"on_each_member's_sign": {"agree": 3, "disagree": 0}, "on_each_pair's_order": {"agree": 2, "disagree": 0, "too_close_to_tell": 1}}, "PBE0-D3(BJ) against ωB97M-V": {"on_each_member's_sign": {"agree": 3, "disagree": 0}, "on_each_pair's_order": {"agree": 2, "disagree": 0, "too_close_to_tell": 1}, "mean_difference": 0.277, "mean_absolute_difference_as_percent_of_the_mean_size": 9.6, "mean_absolute_difference_in_changes_between_members_as_percent_of_their_mean_size": 17.6}, "r²SCAN-D4 against ωB97M-V": {"on_each_member's_sign": {"agree": 3, "disagree": 0}, "on_each_pair's_order": {"agree": 2, "disagree": 0, "too_close_to_tell": 1}, "mean_difference": 0.147, "mean_absolute_difference_as_percent_of_the_mean_size": 5.1, "mean_absolute_difference_in_changes_between_members_as_percent_of_their_mean_size": 21.6}, "B2GP-PLYP-D3(BJ) against ωB97M-V": {"on_each_member's_sign": {"agree": 3, "disagree": 0}, "on_each_pair's_order": {"agree": 2, "disagree": 0, "too_close_to_tell": 1}, "mean_difference": 0.267, "mean_absolute_difference_as_percent_of_the_mean_size": 9.2, "mean_absolute_difference_in_changes_between_members_as_percent_of_their_mean_size": 17.6}, "CCSD(T) against ωB97M-V": {"on_each_member's_sign": {"agree": 3, "disagree": 0}, "on_each_pair's_order": {"agree": 2, "disagree": 0, "too_close_to_tell": 1}, "mean_difference": -0.0233, "mean_absolute_difference_as_percent_of_the_mean_size": 1.3, "mean_absolute_difference_in_changes_between_members_as_percent_of_their_mean_size": 13.7}}}, {"quantity": "the threshold at 0 K of dissociative ionisation, in eV", "methods_and_checks": ["A threshold is the least energy that an electron has to bring for the parts at rest, with no barrier or resonance calculated, and a negative one means that the step gives out energy. Single points in PySCF, in a triple-zeta basis with diffuse functions (quadruple zeta for CCSD(T)), on ωB97X-D3(BJ) structures, with a shared spin–orbit shift and, unless the value is vertical, zero-point energy. A member may never have been made. Each ion has the lowest form that any start reached. Other isomers weren't searched for, and may lie lower. The check that follows covers only the members that are marked as within it. On 16 measured thresholds of dissociative ionisation (of halomethanes, three hydrides and three carbonyls), ωB97M-V is off by a mean of 0.25 eV (2.1%), which passes the limit of 3% that was set beforehand, as do its trends."], "members": [{"member": "e⁻ + CHFI → CFI⁺ + H + 2 e⁻ (X = F)", "ωB97M-V": 12.65, "PBE0-D3(BJ)": 12.62, "r²SCAN-D4": 12.56, "B2GP-PLYP-D3(BJ)": 12.57, "CCSD(T)": 12.61}, {"member": "e⁻ + CHClI → CClI⁺ + H + 2 e⁻ (X = Cl)", "ωB97M-V": 12.38, "PBE0-D3(BJ)": 12.29, "r²SCAN-D4": 12.21, "B2GP-PLYP-D3(BJ)": 12.22, "CCSD(T)": 12.32}, {"member": "e⁻ + CHBrI → CBrI⁺ + H + 2 e⁻ (X = Br)", "ωB97M-V": 12.3, "PBE0-D3(BJ)": 12.18, "r²SCAN-D4": 12.09, "B2GP-PLYP-D3(BJ)": 12.1, "CCSD(T)": 12.21}], "agreement": {"margin": 0.05, "all methods": {"on_each_member's_sign": {"agree": 3, "disagree": 0}, "on_each_pair's_order": {"agree": 3, "disagree": 0}}, "PBE0-D3(BJ) against ωB97M-V": {"on_each_member's_sign": {"agree": 3, "disagree": 0}, "on_each_pair's_order": {"agree": 3, "disagree": 0}, "mean_difference": -0.08, "mean_absolute_difference_as_percent_of_the_mean_size": 0.6, "mean_absolute_difference_in_changes_between_members_as_percent_of_their_mean_size": 25.7}, "r²SCAN-D4 against ωB97M-V": {"on_each_member's_sign": {"agree": 3, "disagree": 0}, "on_each_pair's_order": {"agree": 3, "disagree": 0}, "mean_difference": -0.157, "mean_absolute_difference_as_percent_of_the_mean_size": 1.3, "mean_absolute_difference_in_changes_between_members_as_percent_of_their_mean_size": 34.3}, "B2GP-PLYP-D3(BJ) against ωB97M-V": {"on_each_member's_sign": {"agree": 3, "disagree": 0}, "on_each_pair's_order": {"agree": 3, "disagree": 0}, "mean_difference": -0.147, "mean_absolute_difference_as_percent_of_the_mean_size": 1.2, "mean_absolute_difference_in_changes_between_members_as_percent_of_their_mean_size": 34.3}, "CCSD(T) against ωB97M-V": {"on_each_member's_sign": {"agree": 3, "disagree": 0}, "on_each_pair's_order": {"agree": 3, "disagree": 0}, "mean_difference": -0.0633, "mean_absolute_difference_as_percent_of_the_mean_size": 0.5, "mean_absolute_difference_in_changes_between_members_as_percent_of_their_mean_size": 14.3}}}, {"quantity": "the threshold at 0 K of dissociative attachment, with the electron on what remains, in eV", "methods_and_checks": ["A threshold is the least energy that an electron has to bring for the parts at rest, with no barrier or resonance calculated, and a negative one means that the step gives out energy. Single points in PySCF, in a triple-zeta basis with diffuse functions (quadruple zeta for CCSD(T)), on ωB97X-D3(BJ) structures, with a shared spin–orbit shift and, unless the value is vertical, zero-point energy. A member may never have been made. Each ion has the lowest form that any start reached. Other isomers weren't searched for, and may lie lower. Thresholds of attachment aren't checked against measurements."], "members": [{"member": "e⁻ + CHFI → CFI⁻ + H (X = F)", "ωB97M-V": 1.74, "PBE0-D3(BJ)": 1.78, "r²SCAN-D4": 1.7, "B2GP-PLYP-D3(BJ)": 1.76, "CCSD(T)": 1.76}, {"member": "e⁻ + CHClI → CClI⁻ + H (X = Cl)", "ωB97M-V": 1.86, "PBE0-D3(BJ)": 1.82, "r²SCAN-D4": 1.72, "B2GP-PLYP-D3(BJ)": 1.82, "CCSD(T)": 1.78}, {"member": "e⁻ + CHBrI → CBrI⁻ + H (X = Br)", "ωB97M-V": 1.77, "PBE0-D3(BJ)": 1.71, "r²SCAN-D4": 1.61, "B2GP-PLYP-D3(BJ)": 1.71, "CCSD(T)": 1.67}], "agreement": {"margin": 0.05, "all methods": {"on_each_member's_sign": {"agree": 3, "disagree": 0}, "on_each_pair's_order": {"agree": 1, "disagree": 0, "too_close_to_tell": 2}}, "PBE0-D3(BJ) against ωB97M-V": {"on_each_member's_sign": {"agree": 3, "disagree": 0}, "on_each_pair's_order": {"agree": 1, "disagree": 0, "too_close_to_tell": 2}, "mean_difference": -0.02, "mean_absolute_difference_as_percent_of_the_mean_size": 2.6, "mean_absolute_difference_in_changes_between_members_as_percent_of_their_mean_size": 83.3}, "r²SCAN-D4 against ωB97M-V": {"on_each_member's_sign": {"agree": 3, "disagree": 0}, "on_each_pair's_order": {"agree": 1, "disagree": 0, "too_close_to_tell": 2}, "mean_difference": -0.113, "mean_absolute_difference_as_percent_of_the_mean_size": 6.3, "mean_absolute_difference_in_changes_between_members_as_percent_of_their_mean_size": 100.0}, "B2GP-PLYP-D3(BJ) against ωB97M-V": {"on_each_member's_sign": {"agree": 3, "disagree": 0}, "on_each_pair's_order": {"agree": 2, "disagree": 0, "too_close_to_tell": 1}, "mean_difference": -0.0267, "mean_absolute_difference_as_percent_of_the_mean_size": 2.2, "mean_absolute_difference_in_changes_between_members_as_percent_of_their_mean_size": 66.7}, "CCSD(T) against ωB97M-V": {"on_each_member's_sign": {"agree": 3, "disagree": 0}, "on_each_pair's_order": {"agree": 1, "disagree": 0, "too_close_to_tell": 2}, "mean_difference": -0.0533, "mean_absolute_difference_as_percent_of_the_mean_size": 3.7, "mean_absolute_difference_in_changes_between_members_as_percent_of_their_mean_size": 100.0}}}]}